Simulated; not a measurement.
{"property": "binding energies and charge levels of a defect pair", "host": "monoclinic HfO₂", "formula": "HfO2", "space_group": "P2_1/c", "defect": "Nb on a site of Hf next to an interstitial N", "symbol": "Nb_Hf–N_i", "method": "The defects' values and the gaps are calculated by DFT, and not measured. The main ones are the hybrid HSE06's, with PBE0's and r²SCAN's beside them where those were obtained. The program is the DFT code, a plane-wave PAW code, at 420 eV, with one mean-value k-point in each supercell. In every functional the cell is held at r²SCAN's lattice, and the host's sites and the distances between them are r²SCAN's. At each charge r²SCAN relaxed many starts in the small cell (sites, bonds made or broken, spins and random moves), and the best of those in the main cell. HSE06 then relaxed the best few at the charges that might be stable, with further starts where a carrier might settle on one atom. PBE0, whose gap is wider, relaxed HSE06's lowest states again. Charged cells have Kumagai and Oba's correction (Phys. Rev. B 89, 195205), by our own code, with the static permittivity. Band edges are the perfect crystal's in the same functional, a hybrid's from a coarse mesh plus r²SCAN's change to a fine one, and they aren't shifted to the measured gap. As a check of the size, r²SCAN's lowest structures were relaxed again in the large cell. There is no spin–orbit coupling, dispersion term or vibrational energy. Each run's spin is collinear and fixed. Open shells with no net spin were tried only on dangling bonds in a covalent crystal, or where some moments had turned over by themselves. Holes on separate anions were mostly tried only with parallel spins, so their net spin is undecided.", "known_error": "Against 60 measured levels of pairs, most of them in Si and none a deep one in an oxide, this method's HSE06 missed by 0.09 eV on average and by at most 0.42, so close levels or spins may be in the wrong order, and 14 of the 60 came out metastable or at or beyond a band's edge. Against 18 measured binding energies HSE06 missed by 0.21 eV on average and by at most 0.74, nearly always binding too strongly. Other functionals' values weren't checked against measurements. Levels in wide-gap oxides and nitrides are probably less sure, since they move with the share of exact exchange. The large cell moved about 95% of r²SCAN's levels and bindings by 0.09 eV or less, though it tends to move a layered host's further. Searching 61 defects again, with three times the random moves, found a lower state in HSE06 for 5 of them, by 0.2 to 0.5 eV, and at 7 of 183 stable charges.", "definitions": "The two parts are nearest neighbours of their kinds of site, and an interstitial lies beside its partner or on an atom beside it. A binding energy is the separate parts' energy less the pair's, so it's positive where they attract. At a fixed charge the parts share it in the cheapest way that their counted states allow, which may leave a hole (h⁺) or an electron (e⁻) to the crystal. At a given Fermi level each has its own stable charge, and electrons come and go at that level. A neutral defect is the lowest of its neutral state and its charged ones with their carriers given to the crystal, at the band's edge or self-trapped. Each charge has the lowest sites, shape and spin that were found for it, so a level may join states on unlike sites. Levels are thermodynamic. Stable charges, structures and unlabelled values are HSE06's. A level at or just beyond an edge is of a localised state, and may lie inside the real gap, above all where HSE06's is too narrow. Another functional's values are for the same charges, from its own valence band, and may lie outside its own gap. They're left out where no such state was obtained in it, or its lowest isn't counted. A state isn't counted if a carrier has over 30% of its weight spread on the far half of the atoms, so shallow, hydrogen-like levels are missing, and such a donor or acceptor shows as charged across the gap. Nor is one in which the host breaks down at an extreme charge, by joining its anions with more holes than the parts bring or by further atoms leaving their sites, though most that have a milder charge's shape do count, as do most pairs with v_O at +2. Such states weren't searched in full. A state's energy is its cell's less the perfect cell's, with its electrons exchanged at the valence band's top and no reservoir for its atoms. Its nearest atoms are in Å from its middle. An atom's moment is the spin in its share of the cell, which can be a neighbour's dangling bond's. A small v is a vacancy.", "notes_with_values_in_HSE06_unless_they_name_another_method": ["Some of these results are doubtful; see the notes after them."], "band_gap_eV": {"HSE06": 5.69, "PBE0": 6.45, "r2SCAN": 4.59}, "binding_energies": {"at_fixed_charge": [{"reaction": "Nb_Hf(+1) + N_i(+3) → Nb_Hf–N_i(+4)", "binding_eV": {"HSE06": 0.0, "PBE0": 0.0, "r2SCAN": -0.28, "r2SCAN_in_the_large_cell": -0.29}}, {"reaction": "Nb_Hf(+1) + N_i(+2) → Nb_Hf–N_i(+3)", "binding_eV": {"HSE06": -0.36, "PBE0": -0.37, "r2SCAN": -0.36, "r2SCAN_in_the_large_cell": -0.36}}, {"reaction": "Nb_Hf(+1) + N_i(+1) → Nb_Hf–N_i(+2)", "binding_eV": {"HSE06": 0.05, "PBE0": 0.05, "r2SCAN": 0.02, "r2SCAN_in_the_large_cell": 0.02}}, {"reaction": "Nb_Hf(+1) + N_i(-1) → Nb_Hf–N_i(0)", "binding_eV": {"HSE06": 0.7, "PBE0": 0.7, "r2SCAN": 0.66, "r2SCAN_in_the_large_cell": 0.66}}, {"reaction": "Nb_Hf(+1) + N_i(-3) → Nb_Hf–N_i(-2)", "binding_eV": {"HSE06": 1.38, "PBE0": 1.39, "r2SCAN": 1.33, "r2SCAN_in_the_large_cell": 1.34}}, {"reaction": "Nb_Hf(0) + N_i(-3) → Nb_Hf–N_i(-3)", "binding_eV": {"HSE06": 0.42, "PBE0": 0.41, "r2SCAN": 0.41, "r2SCAN_in_the_large_cell": 0.38}}, {"reaction": "Nb_Hf(-1) + N_i(-3) → Nb_Hf–N_i(-4)", "binding_eV": {"HSE06": -0.17, "PBE0": -0.18, "r2SCAN": -0.15, "r2SCAN_in_the_large_cell": -0.21}}], "by_fermi_level_in_HSE06": [{"fermi_level": "the host's own trapped hole's", "reaction": "Nb_Hf(+1) + N_i(+3) → Nb_Hf–N_i(+4)", "binding_eV": {"HSE06": 0.0}}, {"fermi_level": "mid-gap", "reaction": "Nb_Hf(+1) + N_i(-1) → Nb_Hf–N_i(0)", "binding_eV": {"HSE06": 0.7}}, {"fermi_level": "the conduction band's bottom", "reaction": "Nb_Hf(-1) + N_i(-3) → Nb_Hf–N_i(-4)", "binding_eV": {"HSE06": -0.17}}], "between_neutral_defects_in_HSE06": {"binding_eV": {"HSE06": 1.88}, "with_their_carriers_in_the_crystal": []}}, "stable_charges_in_HSE06": [4, 3, 2, 0, -2, -3, -4], "charge_transition_levels": [{"transition": "(+4/+3)", "above_valence_band_eV": {"HSE06": 1.3, "PBE0": 1.68, "r2SCAN": 0.33, "r2SCAN_in_the_large_cell": 0.32}, "below_conduction_band_in_HSE06_eV": 4.38}, {"transition": "(+3/+2)", "above_valence_band_eV": {"HSE06": 1.58, "PBE0": 1.97, "r2SCAN": 0.81, "r2SCAN_in_the_large_cell": 0.81}, "below_conduction_band_in_HSE06_eV": 4.1}, {"transition": "(+2/0)", "above_valence_band_eV": {"HSE06": 2.21, "PBE0": 2.6, "r2SCAN": 1.42, "r2SCAN_in_the_large_cell": 1.43}, "below_conduction_band_in_HSE06_eV": 3.47}, {"transition": "(0/-2)", "above_valence_band_eV": {"HSE06": 3.42, "PBE0": 3.8, "r2SCAN": 2.59, "r2SCAN_in_the_large_cell": 2.58}, "below_conduction_band_in_HSE06_eV": 2.27}, {"transition": "(-2/-3)", "above_valence_band_eV": {"HSE06": 4.72, "PBE0": 5.11, "r2SCAN": 4.08, "r2SCAN_in_the_large_cell": 4.12}, "below_conduction_band_in_HSE06_eV": 0.97}, {"transition": "(-3/-4)", "above_valence_band_eV": {"HSE06": 5.11, "PBE0": 5.49, "r2SCAN": 4.32, "r2SCAN_in_the_large_cell": 4.35}, "below_conduction_band_in_HSE06_eV": 0.58}], "levels_of_metastable_charges_between": [{"transition": "(+2/+1)", "above_valence_band_eV": {"HSE06": 2.32, "r2SCAN": 1.48}, "below_conduction_band_in_HSE06_eV": 3.36}, {"transition": "(+1/0)", "above_valence_band_eV": {"HSE06": 2.1, "r2SCAN": 1.37}, "below_conduction_band_in_HSE06_eV": 3.58}, {"transition": "(0/-1)", "above_valence_band_eV": {"HSE06": 4.05, "r2SCAN": 3.21}, "below_conduction_band_in_HSE06_eV": 1.64}, {"transition": "(-1/-2)", "above_valence_band_eV": {"HSE06": 2.79, "r2SCAN": 1.96}, "below_conduction_band_in_HSE06_eV": 2.89}], "parts_alone": {"Nb_Hf": {"stable_charges_in_HSE06": [1, 0, -1], "charge_transition_levels": [{"transition": "(+1/0)", "above_valence_band_eV": {"HSE06": 3.75, "PBE0": 4.13, "r2SCAN": 3.15, "r2SCAN_in_the_large_cell": 3.15}, "below_conduction_band_in_HSE06_eV": 1.94}, {"transition": "(0/-1)", "above_valence_band_eV": {"HSE06": 4.51, "PBE0": 4.9, "r2SCAN": 3.76, "r2SCAN_in_the_large_cell": 3.76}, "below_conduction_band_in_HSE06_eV": 1.17}]}, "N_i": {"stable_charges_in_HSE06": [3, 2, 1, 0, -1, -3], "charge_transition_levels": [{"transition": "(+3/+2)", "above_valence_band_eV": {"HSE06": 0.93, "PBE0": 1.31, "r2SCAN": 0.24, "r2SCAN_in_the_large_cell": 0.25}, "below_conduction_band_in_HSE06_eV": 4.75}, {"transition": "(+2/+1)", "above_valence_band_eV": {"HSE06": 2.0, "PBE0": 2.38, "r2SCAN": 1.19, "r2SCAN_in_the_large_cell": 1.19}, "below_conduction_band_in_HSE06_eV": 3.69}, {"transition": "(+1/0)", "above_valence_band_eV": {"HSE06": 2.51, "PBE0": 2.89, "r2SCAN": 1.64, "r2SCAN_in_the_large_cell": 1.66}, "below_conduction_band_in_HSE06_eV": 3.18}, {"transition": "(0/-1)", "above_valence_band_eV": {"HSE06": 2.57, "PBE0": 2.96, "r2SCAN": 1.85, "r2SCAN_in_the_large_cell": 1.84}, "below_conduction_band_in_HSE06_eV": 3.12}, {"transition": "(-1/-3)", "above_valence_band_eV": {"HSE06": 3.76, "PBE0": 4.15, "r2SCAN": 2.92, "r2SCAN_in_the_large_cell": 2.92}, "below_conduction_band_in_HSE06_eV": 1.93}], "levels_of_metastable_charges_between": [{"transition": "(-1/-2)", "above_valence_band_eV": {"HSE06": 4.48, "r2SCAN": 3.51}, "below_conduction_band_in_HSE06_eV": 1.21}, {"transition": "(-2/-3)", "above_valence_band_eV": {"HSE06": 3.04, "r2SCAN": 2.33}, "below_conduction_band_in_HSE06_eV": 2.65}]}}, "states": [{"method": "HSE06", "charge": 4, "stable_for_fermi_levels_eV": [0.0, 1.3], "net_spin_μB": 0, "structure": "One Nb lies between the sites, with 6 O at 1.88 to 2.21 Å and 1 N at 2.36 Å. One N lies 0.98 Å from a 7-fold site of Hf, with 3 O at 1.38 to 1.40 Å, 1 Nb at 2.36 Å and 2 Hf at 2.82 to 2.87 Å. Those two atoms are 2.36 Å apart.", "energy_eV": {"HSE06": 10782.542}, "of_which_Kumagai_Oba_correction_eV": 1.327, "nearest_atoms": ["Nb -0.57 -0.11 1.03", "N 0.57 0.11 -1.03", "O -0.28 0.54 -2.02", "O 1.15 -1.11 -1.39", "O 1.62 1.04 -1.13", "O -0.98 1.65 0.54", "O -1.59 -0.90 -0.35", "O 0.86 -1.39 1.33", "O -1.24 0.63 2.88", "O -1.72 -1.58 2.02", "O 1.19 1.10 1.60", "Hf 3.00 -0.33 -2.41", "Hf 0.68 2.35 -2.82"], "next_state_found": {"method": "HSE06", "higher_by_eV": {"HSE06": 0.31}, "net_spin_μB": 0, "structure": "One Nb lies between the sites, with 6 O at 1.89 to 2.21 Å and 1 N at 2.37 Å. One N lies 0.97 Å from a 7-fold site of Hf, with 2 O at 1.24 to 1.27 Å, 1 Nb at 2.37 Å and 1 Hf at 2.81 Å. Those two atoms are 2.37 Å apart."}}, {"method": "HSE06", "charge": 3, "stable_for_fermi_levels_eV": [1.3, 1.58], "net_spin_μB": 1, "structure": "One Nb lies on a 7-fold site of Hf, with 7 O at 1.94 to 2.29 Å and 1 N at 2.34 Å. One N lies between the sites, with 2 O at 1.33 to 1.35 Å, 1 Nb at 2.34 Å and 3 Hf at 2.61 to 2.93 Å. Those two atoms are 2.34 Å apart. Its largest moments, in μB, are 0.66 on N, 0.15 on O and 0.12 on O.", "energy_eV": {"HSE06": 10783.844}, "of_which_Kumagai_Oba_correction_eV": 0.791, "nearest_atoms": ["Nb 0.59 -0.20 -0.99", "N -0.59 0.20 0.99", "O -0.92 -0.67 1.94", "O -1.24 1.36 1.22", "O -0.40 -1.78 -0.47", "O -0.96 0.92 -1.34", "O -0.04 -0.80 -2.86", "O 1.40 1.30 0.27", "O 2.17 -1.25 -1.95", "O 1.76 -1.20 0.57", "O 1.73 1.33 -2.25", "Hf -2.96 0.21 2.09", "O 0.89 1.37 2.95", "Hf 0.33 -2.50 1.51", "Hf 0.39 2.91 1.57"], "next_state_found": {"method": "HSE06", "higher_by_eV": {"HSE06": 0.08}, "net_spin_μB": 1, "structure": "One Nb lies on a 7-fold site of Hf, with 7 O at 1.90 to 2.24 Å. One N lies between the sites, with 2 O at 1.34 to 1.35 Å and 3 Hf at 2.40 to 2.91 Å. Those two atoms are 2.95 Å apart. Its largest moments, in μB, are 0.66 on N, 0.15 on O and 0.10 on O."}}, {"method": "HSE06", "charge": 2, "stable_for_fermi_levels_eV": [1.58, 2.21], "net_spin_μB": 0, "structure": "One N lies between the sites, with 2 O at 1.41 to 1.44 Å, 1 Nb at 2.05 Å and 1 Hf at 2.62 Å. One Nb lies on a 7-fold site of Hf, with 7 O at 2.01 to 2.17 Å and 1 N at 2.05 Å. Those two atoms are 2.05 Å apart.", "energy_eV": {"HSE06": 10785.426}, "of_which_Kumagai_Oba_correction_eV": 0.359, "nearest_atoms": ["N -0.87 0.03 0.55", "Nb 0.87 -0.03 -0.55", "O -0.67 1.36 0.10", "O -1.07 -0.81 -0.60", "O 2.25 1.13 -1.43", "O 1.71 -1.47 -1.69", "O 1.38 -1.45 0.82", "O 0.00 0.62 -2.33", "O 1.70 1.05 1.07", "O -0.96 0.82 2.90", "O -1.53 -2.02 1.87", "Hf -2.58 -0.37 2.49", "O -3.33 1.12 1.12", "Hf 0.25 2.26 2.16"], "next_state_found": {"method": "HSE06", "higher_by_eV": {"HSE06": 0.2}, "net_spin_μB": 0, "structure": "One N lies between the sites, with 2 O at 1.43 to 1.46 Å, 1 Hf at 2.17 Å and 1 Nb at 2.38 Å. One Nb lies on a 7-fold site of Hf, with 7 O at 1.93 to 2.34 Å and 1 N at 2.38 Å. Those two atoms are 2.38 Å apart."}}, {"method": "HSE06", "charge": 1, "stable_for_fermi_levels_eV": null, "net_spin_μB": 1, "structure": "One O lies between the sites, with 1 N at 1.32 Å, 1 Nb at 2.02 Å, 6 O at 2.36 to 2.82 Å and 3 Hf at 2.52 to 2.89 Å. One Nb lies on a 7-fold site of Hf, with 7 O at 1.98 to 2.29 Å and 1 N at 2.08 Å. One N lies on a 3-fold site of O, with 1 O at 1.32 Å, 1 Nb at 2.08 Å and 2 Hf at 2.22 to 2.46 Å. Its largest moments, in μB, are 0.55 on N and 0.34 on O.", "energy_eV": {"HSE06": 10787.749}, "of_which_Kumagai_Oba_correction_eV": 0.087}, {"method": "HSE06", "charge": 0, "stable_for_fermi_levels_eV": [2.21, 3.42], "net_spin_μB": 0, "structure": "One O lies between the sites, with 1 N at 1.44 Å, 1 Nb at 2.00 Å, 2 Hf at 2.17 to 2.70 Å and 5 O at 2.31 to 2.69 Å. One Nb lies on a 7-fold site of Hf, with 7 O at 1.97 to 2.31 Å and 1 N at 2.00 Å. One N lies on a 3-fold site of O, with 1 O at 1.44 Å, 1 Nb at 2.00 Å and 2 Hf at 2.18 to 2.23 Å.", "energy_eV": {"HSE06": 10789.853}, "of_which_Kumagai_Oba_correction_eV": 0, "nearest_atoms": ["O -0.45 -0.20 0.81", "Nb 0.78 -0.69 -0.69", "N -0.33 0.89 -0.12", "O -0.81 -1.80 -1.04", "O 1.46 -2.10 0.70", "O 0.10 -0.05 -2.58", "O 2.32 0.44 -1.61", "Hf 0.33 1.49 1.93", "Hf -2.19 2.01 -0.26", "O 1.87 -2.17 -1.86", "O 1.99 0.39 0.95", "O -1.00 0.29 3.00", "O -1.36 2.62 1.60", "O -1.35 -2.56 1.67", "Hf -2.47 -1.01 2.41", "O -0.94 3.45 -0.96", "O -3.20 0.44 0.98", "O -2.76 0.48 -1.64", "O 1.45 3.08 0.76"], "next_state_found": {"method": "HSE06", "higher_by_eV": {"HSE06": 0.1}, "net_spin_μB": 0, "structure": "One Nb lies on a 7-fold site of Hf, with 1 N at 1.95 Å and 7 O at 2.03 to 2.25 Å. One N lies 0.61 Å from a 3-fold site of O, with 1 O at 1.45 Å, 1 Nb at 1.95 Å and 2 Hf at 2.22 to 2.26 Å. Those two atoms are 1.95 Å apart."}}, {"method": "HSE06", "charge": -1, "stable_for_fermi_levels_eV": null, "net_spin_μB": 1, "structure": "One O lies between the sites, with 1 N at 1.42 Å, 1 Nb at 2.00 Å, 6 O at 2.32 to 2.68 Å and 4 Hf at 2.44 to 2.91 Å. One Nb lies on a 7-fold site of Hf, with 7 O at 2.00 to 2.32 Å and 1 N at 2.09 Å. One N lies on a 3-fold site of O, with 1 O at 1.42 Å, 1 Nb at 2.09 Å and 2 Hf at 2.13 to 2.18 Å. Its largest moments, in μB, are 0.78 on Nb.", "energy_eV": {"HSE06": 10793.899}, "of_which_Kumagai_Oba_correction_eV": 0.101}, {"method": "HSE06", "charge": -2, "stable_for_fermi_levels_eV": [3.42, 4.72], "net_spin_μB": 0, "structure": "One N lies between the sites, with 1 Nb at 1.77 Å, 2 Hf at 2.19 to 2.26 Å and 6 O at 2.38 to 2.72 Å. One O lies between the sites, with 1 Nb at 2.10 Å, 3 Hf at 2.11 to 2.65 Å, 5 O at 2.37 to 2.66 Å and 1 N at 2.38 Å. One Nb lies 0.59 Å from a 7-fold site of Hf, with 1 N at 1.77 Å and 6 O at 2.04 to 2.63 Å. A 3-fold site of O is empty, 1.43 Å from the N, 1.01 Å from the O and 1.57 Å from the Nb.", "energy_eV": {"HSE06": 10796.693}, "of_which_Kumagai_Oba_correction_eV": 0.338, "nearest_atoms": ["N 0.65 0.37 -0.99", "O -0.07 -0.89 0.90", "Nb -0.90 0.70 -0.19", "Hf 1.36 -1.63 -0.47", "O -0.38 2.63 -0.62", "O -1.99 -0.63 -1.39", "O -0.59 1.52 1.72", "Hf 1.03 0.39 2.25", "Hf 1.81 0.45 -2.94", "O -0.24 -0.82 3.26", "O 0.89 -1.37 -2.61", "O -2.50 1.89 -1.64", "O 2.56 -0.61 1.21", "O -2.61 -0.68 1.24", "O 2.61 1.99 -1.63", "O -0.23 -2.87 -0.82", "Hf -1.75 -2.03 2.59", "O 3.11 -0.61 -1.39", "O 0.17 1.62 -3.36", "O -3.08 2.07 1.08", "O 2.13 2.02 0.99", "O -0.65 -3.60 1.89"], "next_state_found": {"method": "HSE06", "higher_by_eV": {"HSE06": 0.13}, "net_spin_μB": 0, "structure": "One N lies between the sites, with 1 Nb at 1.84 Å, 2 Hf at 2.12 to 2.23 Å and 6 O at 2.36 to 2.75 Å. One O lies between the sites, with 1 Nb at 2.00 Å, 3 Hf at 2.16 to 2.68 Å, 5 O at 2.35 to 2.65 Å and 1 N at 2.36 Å. One Nb lies 0.38 Å from a 7-fold site of Hf, with 1 N at 1.84 Å and 7 O at 2.00 to 2.54 Å. A 3-fold site of O is empty, 1.42 Å from the N, 1.01 Å from the O and 1.75 Å from the Nb."}}, {"method": "HSE06", "charge": -3, "stable_for_fermi_levels_eV": [4.72, 5.11], "net_spin_μB": 1, "structure": "One O lies between the sites, with 3 Hf at 2.04 to 2.19 Å, 4 O at 2.39 to 2.59 Å and 1 N at 2.50 Å. One Nb lies on a 7-fold site of Hf, with 6 O at 1.98 to 2.35 Å and 1 N at 2.08 Å. One N lies between the sites, with 1 Nb at 2.08 Å, 3 Hf at 2.12 to 2.24 Å and 6 O at 2.38 to 2.71 Å. A 3-fold site of O is empty, 1.40 Å from the O, 2.13 Å from the Nb and 1.15 Å from the N. Its largest moments, in μB, are 0.74 on Nb.", "energy_eV": {"HSE06": 10801.409}, "of_which_Kumagai_Oba_correction_eV": 0.711, "nearest_atoms": ["O 0.24 -0.43 -1.60", "Nb 0.51 -0.48 1.58", "N -0.57 0.84 0.39", "Hf -1.54 -0.77 -0.66", "Hf 0.84 1.49 -1.07", "O -0.75 0.53 2.74", "O -1.01 -1.70 1.18", "O 2.11 0.47 0.59", "Hf 1.28 -0.53 -3.53", "O 1.23 -2.06 3.00", "Hf -2.03 1.78 1.80", "O 1.72 0.50 3.19", "O 1.64 -2.14 0.35", "O 0.39 1.28 -3.26", "O -0.85 -2.68 -1.30", "O -3.10 0.50 0.53", "O 2.62 0.49 -2.03", "O 2.11 -2.09 -2.26", "O -0.72 2.77 -1.48", "O -0.35 -1.67 -3.97", "O -1.14 3.52 1.22", "O -2.52 0.52 -2.08"], "next_state_found": {"method": "HSE06", "higher_by_eV": {"HSE06": 0.1}, "net_spin_μB": 1, "structure": "One O lies between the sites, with 2 Hf at 2.05 to 2.20 Å, 1 Nb at 2.13 Å, 4 O at 2.41 to 2.56 Å and 1 N at 2.43 Å. One N lies between the sites, with 1 Nb at 1.98 Å, 3 Hf at 2.15 to 2.32 Å and 5 O at 2.42 to 2.72 Å. One Nb lies 0.45 Å from a 7-fold site of Hf, with 1 N at 1.98 Å and 7 O at 2.11 to 2.73 Å. A 3-fold site of O is empty, 1.39 Å from the O, 1.09 Å from the N and 1.60 Å from the Nb. Its largest moments, in μB, are 0.77 on Nb."}}, {"method": "HSE06", "charge": -4, "stable_for_fermi_levels_eV": [5.11, 5.69], "net_spin_μB": 2, "structure": "One O lies between the sites, with 3 Hf at 2.05 to 2.18 Å, 4 O at 2.39 to 2.57 Å and 1 N at 2.50 Å. One Nb lies on a 7-fold site of Hf, with 6 O at 2.04 to 2.33 Å and 1 N at 2.22 Å. One N lies between the sites, with 3 Hf at 2.09 to 2.16 Å, 1 Nb at 2.22 Å and 4 O at 2.44 to 2.67 Å. A 3-fold site of O is empty, 1.41 Å from the O, 2.20 Å from the Nb and 1.16 Å from the N. Of the host's other atoms, these have drawn together: Hf–Hf from 3.91 to 3.26 Å. Its largest moments, in μB, are 1.43 on Nb.", "energy_eV": {"HSE06": 10806.514}, "of_which_Kumagai_Oba_correction_eV": 1.314, "nearest_atoms": ["O 0.25 -0.43 -1.60", "Nb 0.56 -0.52 1.61", "N -0.61 0.88 0.35", "Hf -1.53 -0.74 -0.62", "Hf 0.81 1.50 -1.05", "O -0.76 0.52 2.76", "O -1.11 -1.69 1.18", "Hf -1.99 1.74 1.77", "Hf 1.27 -0.53 -3.53", "O 2.16 0.51 0.52", "O 1.21 -2.09 3.04", "O 1.74 0.52 3.25", "O 1.64 -2.16 0.35", "O 0.36 1.28 -3.26", "O -0.86 -2.67 -1.31", "O -3.14 0.50 0.52", "O 2.61 0.48 -2.06", "O 2.09 -2.10 -2.27", "O -0.73 2.81 -1.50", "O -0.38 -1.67 -3.96", "O -1.17 3.53 1.22", "O -2.54 0.52 -2.08"], "next_state_found": {"method": "HSE06", "higher_by_eV": {"HSE06": 0.29}, "net_spin_μB": 2, "structure": "One O lies between the sites, with 2 Hf at 2.04 to 2.18 Å, 1 Nb at 2.12 Å, 4 O at 2.41 to 2.55 Å and 1 N at 2.51 Å. One Nb lies 0.46 Å from a 7-fold site of Hf, with 7 O at 2.12 to 2.71 Å and 1 N at 2.18 Å. One N lies between the sites, with 3 Hf at 2.11 to 2.14 Å, 1 Nb at 2.18 Å and 4 O at 2.45 to 2.69 Å. A 3-fold site of O is empty, 1.39 Å from the O, 1.60 Å from the Nb and 1.19 Å from the N. Its largest moments, in μB, are 1.43 on Nb."}}], "search": {"charges_tried": [-6, -5, -4, -3, -2, -1, 0, 1, 2, 3, 4, 5, 6, 7, 8], "r2SCAN_relaxations_in_the_small_cell": 1008, "r2SCAN_relaxations_in_the_main_cell": 119, "HSE06_relaxations": 61}, "host_crystal": {"lattice": "relaxed in r²SCAN", "primitive_cell_Å": ["5.1140 0.0000 -0.0063", "0.0000 5.1815 0.0000", "-0.8642 0.0000 5.2243"], "atoms_Å": ["Hf 0.8923 0.2168 1.5230", "Hf 3.3574 4.9648 3.6950", "Hf 3.7896 2.8075 1.0828", "Hf 0.4602 2.3740 4.1351", "O -0.1845 3.8465 2.7241", "O 4.4343 1.3350 2.4938", "O 4.0022 1.2557 5.1060", "O 0.2476 3.9258 0.1120", "O 1.6318 0.8613 3.4243", "O 2.6180 4.3202 1.7937", "O 2.1859 3.4521 4.4058", "O 2.0639 1.7294 0.8121"], "static_permittivity_in_r2SCAN_xx_yy_zz": [19.8, 18.3, 15.0], "supercells": {"small": {"atoms": 96, "nearest_image_Å": 10.6}, "main": {"atoms": 144, "nearest_image_Å": 12.4, "matrix": [[-1, 2, -1], [1, 2, 1], [2, -1, -1]], "k_point": [0.23, -0.23, -0.208]}, "large": {"atoms": 288, "nearest_image_Å": 15.9}}}, "notes_on_the_results": {"notes_with_values_in_HSE06_unless_they_name_another_method": ["Nb_Hf–N_i(-2) is metastable: in r²SCAN the same atoms are 0.27 eV lower as another defect, which isn't counted and wasn't itself searched. There: One O lies between the sites, with 3 Hf at 2.07 to 2.19 Å, 4 O at 2.35 to 2.60 Å and 1 N at 2.65 Å. One N lies on a 4-fold site of O, with 1 Nb at 1.93 Å, 3 Hf at 2.19 to 2.22 Å and 6 O at 2.46 to 2.75 Å. One Nb lies on a 7-fold site of Hf, with 1 N at 1.93 Å and 6 O at 1.96 to 2.28 Å. Of the host's other atoms, these have drawn together: Hf–O from 3.73 to 2.73 Å.", "Nb_Hf–N_i(-3) is metastable: in r²SCAN the same atoms are 0.36 eV lower as another defect, which isn't counted and wasn't itself searched. There: One O lies between the sites, with 3 Hf at 2.05 to 2.22 Å, 4 O at 2.35 to 2.61 Å and 1 N at 2.64 Å. One O lies between the sites, with 4 Hf at 2.09 to 2.62 Å and 6 O at 2.35 to 2.66 Å. One N lies on a 4-fold site of O, with 1 Nb at 2.01 Å, 3 Hf at 2.15 to 2.16 Å and 6 O at 2.50 to 2.72 Å. One Nb lies on a 7-fold site of Hf, with 1 N at 2.01 Å and 6 O at 2.03 to 2.28 Å. A 3-fold site of O is empty, 1.39 Å from the O, 1.01 Å from the O and 3.73 Å from the N. Its largest moments, in μB, are 0.74 on Nb.", "In r²SCAN, at some Fermi levels, the atoms of Nb_Hf–N_i are lower as another defect of charge -3, which isn't counted. There: One O lies between the sites, with 3 Hf at 2.05 to 2.22 Å, 4 O at 2.35 to 2.61 Å and 1 N at 2.64 Å. One O lies between the sites, with 4 Hf at 2.09 to 2.62 Å and 6 O at 2.35 to 2.66 Å. One N lies on a 4-fold site of O, with 1 Nb at 2.01 Å, 3 Hf at 2.15 to 2.16 Å and 6 O at 2.50 to 2.72 Å. One Nb lies on a 7-fold site of Hf, with 1 N at 2.01 Å and 6 O at 2.03 to 2.28 Å. A 3-fold site of O is empty, 1.39 Å from the O, 1.01 Å from the O and 3.73 Å from the N. Its largest moments, in μB, are 0.74 on Nb.", "N_i(-3) is metastable: in r²SCAN the same atoms are 0.70 eV lower as another defect, which isn't counted and wasn't itself searched. There: One O lies between the sites, with 3 Hf at 2.05 to 2.20 Å and 5 O at 2.36 to 2.62 Å. One N lies on a 4-fold site of O, with 4 Hf at 2.08 to 2.23 Å and 2 O at 2.63 to 2.70 Å. Those two atoms are 3.03 Å apart. Of the host's other atoms, these have drawn together: O–Hf from 3.73 to 2.62 Å.", "N_i(-3) has more of the host's atoms off their sites than at -1, so its further carriers may be held by the rearranged host as much as by the defect.", "In r²SCAN, at some Fermi levels, the atoms of N_i are lower as another defect of charge -3, which isn't counted. There: One O lies between the sites, with 3 Hf at 2.05 to 2.20 Å and 5 O at 2.36 to 2.62 Å. One N lies on a 4-fold site of O, with 4 Hf at 2.08 to 2.23 Å and 2 O at 2.63 to 2.70 Å. Those two atoms are 3.03 Å apart. Of the host's other atoms, these have drawn together: O–Hf from 3.73 to 2.62 Å.", "In HSE06 the host traps a hole by itself, 0.10 eV from the band's edge, so a further one that a defect holds no more than 0.05 eV deeper isn't counted."]}, "run_times": ["search of many r²SCAN relaxations, four at a time, in the small cell, 20 runs (96 to 97 atoms): 1,772 to 6,637 s each on 16 vCPUs (AMD EPYC).", "r²SCAN relaxation, in the main cell, 120 runs: 69 to 932 s each on 8 vCPUs (AMD EPYC, Intel Xeon).", "HSE06 band edges, in the primitive cell (12 atoms): 17 s on 32 vCPUs (AMD EPYC).", "r²SCAN band edges, in the primitive cell, 2 runs (12 atoms): 8 to 42 s each on 32 vCPUs (AMD EPYC).", "HSE06 relaxation, in the main cell, 62 runs: 7 to 34 s each on one H100.", "r²SCAN relaxation, in the large cell: 94 s on 32 vCPUs (AMD EPYC).", "r²SCAN relaxation, in the large cell, 8 runs: 8 to 13 s each on one H100.", "PBE0 relaxation, in the main cell, 9 runs: 6 to 20 s each on one H100.", "PBE0 band edges, in the primitive cell (12 atoms): 15 s on 32 vCPUs (AMD EPYC)."]}